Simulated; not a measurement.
{"series": "The ions of WOClₙ, in the gas", "what_changes": "the number of Cl ligands, n", "about": "These values are gathered from the members' own records, and the series may have further members that aren't given here. A pair of members is compared in the methods that have both. The methods disagree on it if two put it in opposite orders, each by more than any stated margin, and it's otherwise too close to tell if one is within that margin. Signs are counted likewise. A percentage is null where the mean size is within the margin. Agreement between methods doesn't show that they're right.", "quantities": [{"quantity": "the vertical ionisation energy, in eV", "methods_and_checks": ["Single points in PySCF, in a triple-zeta basis with diffuse functions (quadruple zeta for CCSD(T)), on ωB97X-D3(BJ) structures, with a shared spin–orbit shift and, unless the value is vertical, zero-point energy. A member may never have been made. The check that follows covers only the members that are marked as within it. On 24 measured vertical ionisation energies of transition metals' compounds (d⁰ and d¹⁰ halides and oxides, metallocenes and two carbonyls), ωB97M-V is off by a mean of 0.22 eV (2.3%), which passes the limit of 5% that was set beforehand, as do its trends."], "members": [{"member": "WO", "note": "The methods disagree on the spin of WO: the singlet is lower in r²SCAN-D4, by up to 0.03 eV. The relaxed WO is taken as the triplet in every method.", "ωB97M-V": 8.09, "PBE0-D3(BJ)": 7.76, "r²SCAN-D4": 7.59, "B2GP-PLYP-D3(BJ)": 7.89, "CCSD(T)": 7.95}, {"member": "WOCl", "ωB97M-V": 9.11, "PBE0-D3(BJ)": 9.18, "r²SCAN-D4": 9.15, "B2GP-PLYP-D3(BJ)": 9.01, "CCSD(T)": 9.09}, {"member": "WOCl2", "note": "The singlet of WOCl2 lies too close to its triplet to be sure of its spin.", "ωB97M-V": 9.09, "PBE0-D3(BJ)": 9.02, "r²SCAN-D4": 8.81, "B2GP-PLYP-D3(BJ)": 8.82, "CCSD(T)": 8.91}, {"member": "WOCl3", "ωB97M-V": 8.61, "PBE0-D3(BJ)": 8.44, "r²SCAN-D4": 8.21, "B2GP-PLYP-D3(BJ)": 8.19, "CCSD(T)": 8.35}, {"member": "WOCl4", "ωB97M-V": 11.24, "PBE0-D3(BJ)": 10.79, "r²SCAN-D4": 10.51, "B2GP-PLYP-D3(BJ)": 10.86, "CCSD(T)": 11.04}], "agreement": {"margin": 0.05, "all methods": {"on_each_member's_sign": {"agree": 5, "disagree": 0}, "on_each_pair's_order": {"agree": 9, "disagree": 0, "too_close_to_tell": 1}}, "PBE0-D3(BJ) against ωB97M-V": {"on_each_member's_sign": {"agree": 5, "disagree": 0}, "on_each_pair's_order": {"agree": 9, "disagree": 0, "too_close_to_tell": 1}, "mean_difference": -0.19, "mean_absolute_difference_as_percent_of_the_mean_size": 2.4, "mean_absolute_difference_in_changes_between_members_as_percent_of_their_mean_size": 19.1}, "r²SCAN-D4 against ωB97M-V": {"on_each_member's_sign": {"agree": 5, "disagree": 0}, "on_each_pair's_order": {"agree": 9, "disagree": 0, "too_close_to_tell": 1}, "mean_difference": -0.374, "mean_absolute_difference_as_percent_of_the_mean_size": 4.2, "mean_absolute_difference_in_changes_between_members_as_percent_of_their_mean_size": 25.9}, "B2GP-PLYP-D3(BJ) against ωB97M-V": {"on_each_member's_sign": {"agree": 5, "disagree": 0}, "on_each_pair's_order": {"agree": 9, "disagree": 0, "too_close_to_tell": 1}, "mean_difference": -0.274, "mean_absolute_difference_as_percent_of_the_mean_size": 3.0, "mean_absolute_difference_in_changes_between_members_as_percent_of_their_mean_size": 12.1}, "CCSD(T) against ωB97M-V": {"on_each_member's_sign": {"agree": 5, "disagree": 0}, "on_each_pair's_order": {"agree": 9, "disagree": 0, "too_close_to_tell": 1}, "mean_difference": -0.16, "mean_absolute_difference_as_percent_of_the_mean_size": 1.7, "mean_absolute_difference_in_changes_between_members_as_percent_of_their_mean_size": 7.9}}}, {"quantity": "the adiabatic ionisation energy, in eV", "methods_and_checks": ["Single points in PySCF, in a triple-zeta basis with diffuse functions (quadruple zeta for CCSD(T)), on ωB97X-D3(BJ) structures, with a shared spin–orbit shift and, unless the value is vertical, zero-point energy. A member may never have been made. Each ion has the lowest form that any start reached. Other isomers weren't searched for, and may lie lower. The check that follows covers only the members that are marked as within it. On 23 measured adiabatic ionisation energies of transition metals' compounds (small oxides, carbonyls, Cp compounds and three monofluorides), ωB97M-V is off by a mean of 0.22 eV (2.9%), which passes the limit of 5% that was set beforehand, as do its trends."], "members": [{"member": "WO", "note": "The methods disagree on the spin of WO: the singlet is lower in r²SCAN-D4, by up to 0.03 eV. The relaxed WO is taken as the triplet in every method.", "ωB97M-V": 8.07, "PBE0-D3(BJ)": 7.74, "r²SCAN-D4": 7.58, "B2GP-PLYP-D3(BJ)": 7.88, "CCSD(T)": 7.96}, {"member": "WOCl", "ωB97M-V": 8.53, "PBE0-D3(BJ)": 8.53, "r²SCAN-D4": 8.47, "B2GP-PLYP-D3(BJ)": 8.39, "CCSD(T)": 8.52}, {"member": "WOCl2", "note": "The singlet of WOCl2 lies too close to its triplet to be sure of its spin.", "ωB97M-V": 8.79, "PBE0-D3(BJ)": 8.71, "r²SCAN-D4": 8.54, "B2GP-PLYP-D3(BJ)": 8.56, "CCSD(T)": 8.69}, {"member": "WOCl3", "ωB97M-V": 8.17, "PBE0-D3(BJ)": 7.99, "r²SCAN-D4": 7.82, "B2GP-PLYP-D3(BJ)": 7.84, "CCSD(T)": 8.0}, {"member": "WOCl4", "ωB97M-V": 10.39, "PBE0-D3(BJ)": 10.24, "r²SCAN-D4": 10.21, "B2GP-PLYP-D3(BJ)": 10.31, "CCSD(T)": 10.4}], "agreement": {"margin": 0.05, "all methods": {"on_each_member's_sign": {"agree": 5, "disagree": 0}, "on_each_pair's_order": {"agree": 9, "disagree": 0, "too_close_to_tell": 1}}, "PBE0-D3(BJ) against ωB97M-V": {"on_each_member's_sign": {"agree": 5, "disagree": 0}, "on_each_pair's_order": {"agree": 10, "disagree": 0}, "mean_difference": -0.148, "mean_absolute_difference_as_percent_of_the_mean_size": 1.7, "mean_absolute_difference_in_changes_between_members_as_percent_of_their_mean_size": 14.4}, "r²SCAN-D4 against ωB97M-V": {"on_each_member's_sign": {"agree": 5, "disagree": 0}, "on_each_pair's_order": {"agree": 10, "disagree": 0}, "mean_difference": -0.266, "mean_absolute_difference_as_percent_of_the_mean_size": 3.0, "mean_absolute_difference_in_changes_between_members_as_percent_of_their_mean_size": 19.6}, "B2GP-PLYP-D3(BJ) against ωB97M-V": {"on_each_member's_sign": {"agree": 5, "disagree": 0}, "on_each_pair's_order": {"agree": 9, "disagree": 0, "too_close_to_tell": 1}, "mean_difference": -0.194, "mean_absolute_difference_as_percent_of_the_mean_size": 2.2, "mean_absolute_difference_in_changes_between_members_as_percent_of_their_mean_size": 11.2}, "CCSD(T) against ωB97M-V": {"on_each_member's_sign": {"agree": 5, "disagree": 0}, "on_each_pair's_order": {"agree": 9, "disagree": 0, "too_close_to_tell": 1}, "mean_difference": -0.076, "mean_absolute_difference_as_percent_of_the_mean_size": 0.9, "mean_absolute_difference_in_changes_between_members_as_percent_of_their_mean_size": 8.7}}}, {"quantity": "the adiabatic electron affinity, in eV", "methods_and_checks": ["Single points in PySCF, in a triple-zeta basis with diffuse functions (quadruple zeta for CCSD(T)), on ωB97X-D3(BJ) structures, with a shared spin–orbit shift and, unless the value is vertical, zero-point energy. A member may never have been made. Each ion has the lowest form that any start reached. Other isomers weren't searched for, and may lie lower. The check that follows covers only the members that are marked as within it. On 36 measured adiabatic electron affinities of transition metals' compounds (mostly oxides and carbonyls, with only two halides), ωB97M-V is off by a mean of 0.20 eV (9.8%), which passes the limit of 12% that was set beforehand, as do its trends."], "members": [{"member": "WO", "note": "It's within the check. The methods disagree on the spin of WO: the singlet is lower in r²SCAN-D4, by up to 0.03 eV. The relaxed WO is taken as the triplet in every method. The spin–orbit shift, which is only rough for a transition metal's ions, is 0.10 eV for this value.", "ωB97M-V": 0.99, "PBE0-D3(BJ)": 1.05, "r²SCAN-D4": 1.16, "B2GP-PLYP-D3(BJ)": 0.84, "CCSD(T)": 0.93}, {"member": "WOCl", "note": "The methods disagree on the spin of WOCl⁻: the singlet is lower in r²SCAN-D4, by up to 0.07 eV. The relaxed WOCl⁻ is taken as the triplet in every method.", "ωB97M-V": 1.97, "PBE0-D3(BJ)": 1.65, "r²SCAN-D4": 1.5, "B2GP-PLYP-D3(BJ)": 1.86, "CCSD(T)": 1.89}, {"member": "WOCl2", "note": "The singlet of WOCl2 lies too close to its triplet to be sure of its spin.", "ωB97M-V": 2.02, "PBE0-D3(BJ)": 1.84, "r²SCAN-D4": 1.82, "B2GP-PLYP-D3(BJ)": 1.98, "CCSD(T)": 2.05}, {"member": "WOCl3", "ωB97M-V": 2.52, "PBE0-D3(BJ)": 2.36, "r²SCAN-D4": 2.22, "B2GP-PLYP-D3(BJ)": 2.27, "CCSD(T)": 2.42}, {"member": "WOCl4", "ωB97M-V": 3.85, "PBE0-D3(BJ)": 3.57, "r²SCAN-D4": 3.36, "B2GP-PLYP-D3(BJ)": 3.51, "CCSD(T)": 3.71}], "agreement": {"margin": 0.05, "all methods": {"on_each_member's_sign": {"agree": 5, "disagree": 0}, "on_each_pair's_order": {"agree": 9, "disagree": 0, "too_close_to_tell": 1}}, "PBE0-D3(BJ) against ωB97M-V": {"on_each_member's_sign": {"agree": 5, "disagree": 0}, "on_each_pair's_order": {"agree": 9, "disagree": 0, "too_close_to_tell": 1}, "mean_difference": -0.176, "mean_absolute_difference_as_percent_of_the_mean_size": 8.8, "mean_absolute_difference_in_changes_between_members_as_percent_of_their_mean_size": 14.0}, "r²SCAN-D4 against ωB97M-V": {"on_each_member's_sign": {"agree": 5, "disagree": 0}, "on_each_pair's_order": {"agree": 9, "disagree": 0, "too_close_to_tell": 1}, "mean_difference": -0.258, "mean_absolute_difference_as_percent_of_the_mean_size": 14.4, "mean_absolute_difference_in_changes_between_members_as_percent_of_their_mean_size": 25.4}, "B2GP-PLYP-D3(BJ) against ωB97M-V": {"on_each_member's_sign": {"agree": 5, "disagree": 0}, "on_each_pair's_order": {"agree": 9, "disagree": 0, "too_close_to_tell": 1}, "mean_difference": -0.178, "mean_absolute_difference_as_percent_of_the_mean_size": 7.8, "mean_absolute_difference_in_changes_between_members_as_percent_of_their_mean_size": 11.8}, "CCSD(T) against ωB97M-V": {"on_each_member's_sign": {"agree": 5, "disagree": 0}, "on_each_pair's_order": {"agree": 9, "disagree": 0, "too_close_to_tell": 1}, "mean_difference": -0.07, "mean_absolute_difference_as_percent_of_the_mean_size": 3.6, "mean_absolute_difference_in_changes_between_members_as_percent_of_their_mean_size": 6.1}}}, {"quantity": "the peak of the total cross section for ionisation by electrons, in Å²", "methods_and_checks": ["The binary-encounter-Bethe (BEB) model, on PySCF's Hartree–Fock orbitals with its threshold moved to DFT's ionisation energy, or on G₀W₀'s levels from ωB97X-D3(BJ). Both have core potentials beyond Ne. On 1 measured peak cross section of a transition metal's compound, BEB on Hartree–Fock's levels is off by 0.30 Å² (2.0%), but that is too few to judge."], "members": [{"member": "WO", "note": "The methods disagree on the spin of WO: the singlet is lower in r²SCAN-D4, by up to 0.03 eV. The relaxed WO is taken as the triplet in every method.", "BEB on Hartree–Fock's levels": 6.37, "BEB on G₀W₀'s levels": 7.66}, {"member": "WOCl", "BEB on Hartree–Fock's levels": 8.75, "BEB on G₀W₀'s levels": 10.1}, {"member": "WOCl2", "note": "The singlet of WOCl2 lies too close to its triplet to be sure of its spin.", "BEB on Hartree–Fock's levels": 11.1, "BEB on G₀W₀'s levels": 12.9}, {"member": "WOCl3", "BEB on Hartree–Fock's levels": 13.6, "BEB on G₀W₀'s levels": 15.8}, {"member": "WOCl4", "BEB on Hartree–Fock's levels": 16.1, "BEB on G₀W₀'s levels": 19.0}], "agreement": {"BEB on G₀W₀'s levels against BEB on Hartree–Fock's levels": {"on_each_member's_sign": {"agree": 5, "disagree": 0}, "on_each_pair's_order": {"agree": 10, "disagree": 0}, "mean_difference": 1.91, "mean_absolute_difference_as_percent_of_the_mean_size": 17.1, "mean_absolute_difference_in_changes_between_members_as_percent_of_their_mean_size": 16.7}}}, {"quantity": "the mean static electronic polarisability, in Å³", "methods_and_checks": ["ωB97M-V without its VV10 term, in PySCF, with all electrons in x2c-TZVPPall and diffuse functions. The polarisability is the electronic part alone, from the dipole in small static fields. The check that follows covers only the members that are marked as within it. On 16 measured polarisabilities (of hydrides, halides, three metallocenes and OsO4), ωB97M-V is off by a mean of 0.31 Å³ (3.6%), which passes the limit of 6% that was set beforehand, as do its trends."], "members": [{"member": "WO", "note": "The methods disagree on the spin of WO: the singlet is lower in r²SCAN-D4, by up to 0.03 eV. The relaxed WO is taken as the triplet in every method.", "ωB97M-V": 9.79}, {"member": "WOCl", "ωB97M-V": 8.92}, {"member": "WOCl2", "note": "The singlet of WOCl2 lies too close to its triplet to be sure of its spin.", "ωB97M-V": 10.5}, {"member": "WOCl3", "ωB97M-V": 12.7}, {"member": "WOCl4", "ωB97M-V": 15.6}]}]}